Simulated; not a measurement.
{"formula": "Zr2RhAu6", "space_group": "C2/m", "property": "Mössbauer parameters", "of": {"nucleus": "197Au"}, "method": {"name": "r²SCAN", "program": "dft", "known_error": "Those of linear gold(I) were 11 to 38% too small, and those of square-planar gold(III) up to 1.9 mm/s off, most of all where the measured one is near zero."}, "notes": ["Spin–orbit coupling is left out, which can move the gradients at and beside Au. In our tests it moved some heavy elements' by next to nothing, and Bi's in Bi₂Se₃ by over half.", "Where the asymmetry is near 1, the signs and Vzz's axis say little.", "The line was fitted to shifts from −1.47 to +2.45 mm/s, so one outside that range may be further off."], "structure": {"cell": {"a": 13.254, "b": 3.809, "c": 6.911, "beta": 113.22}, "sites": [["Zr", "4i", 0.4425, 0, 0.694], ["Rh", "2a", 0, 0, 0], ["Au", "4i", 0.1037, 0, 0.666], ["Au", "4i", 0.2256, 0, 0.3345], ["Au", "4i", 0.3373, 0, -0.0014]], "relaxed_in": "r²SCAN", "starting_structure": "a calculated one from the Alexandria database"}, "values": {"sites": {"Au1": {"isomer_shift_mm_per_s": null, "quadrupole_splitting_mm_per_s": -1.11, "Vzz_1e21_V_per_m2": -10.5, "asymmetry": 0.1, "Vzz_axis": "towards a neighbouring Au"}, "Au2": {"isomer_shift_mm_per_s": null, "quadrupole_splitting_mm_per_s": -0.85, "Vzz_1e21_V_per_m2": -7.62, "asymmetry": 0.57, "Vzz_axis": "towards a neighbouring Zr"}, "Au3": {"isomer_shift_mm_per_s": null, "quadrupole_splitting_mm_per_s": 0.59, "Vzz_1e21_V_per_m2": 4.97, "asymmetry": 0.84, "Vzz_axis": "at 44° to its shortest bond (to Au)"}}}, "ground_state": {"method": "r²SCAN", "program": "dft", "energy_above_hull_meV_per_atom": 58, "magnetic_order": "none"}, "notes_on_the_results": {"notes": ["The parameters are for atoms at rest. Velocities are for the γ ray of 77.3 keV. The splitting has the sign of eQVzz, for the ground level's tabulated quadrupole moment Q of +547 mb (Stone, IAEA, INDC(NDS)-0833, 2021). A site's number counts its element's sites in the structure's order.", "At Au1 the isomer shift comes out as +2.69 mm/s.", "At Au2 the isomer shift comes out as +2.38 mm/s.", "At Au3 the isomer shift comes out as +1.52 mm/s.", "By Löwdin's projections in the DFT code, Au1's d orbitals hold 9.63 electrons, and dxy + dx²−y² − (dxz + dyz)/2 − dz² is −0.01, with z along the axis of Vzz; Au2's d orbitals hold 9.63 electrons, and dxy + dx²−y² − (dxz + dyz)/2 − dz² is +0.03, with z along the axis of Vzz; Au3's d orbitals hold 9.66 electrons, and dxy + dx²−y² − (dxz + dyz)/2 − dz² is +0.03, with z along the axis of Vzz. These counts move charge from anions to cations, so they compare only between sites with like neighbours, and to about 0.03 electron. A positive imbalance makes Vzz more positive, but uneven p orbitals, which aren't counted, often outweigh it.", "The isomer shift is against a source in Pt, from the density at the nucleus by a straight line that is fitted to the measured shifts of 12 sites. It misses those by nearly a fifth of their range, so the shift isn't given as a value."]}, "run_times": {"this_property": ["r²SCAN single point with electric field gradients (9 atoms, 2,916 k-points): 81 s on 16 vCPUs (Intel Xeon).", "r²SCAN single point with electric field gradients on a coarser k-mesh as a check (9 atoms, 1,323 k-points): 43 s on 16 vCPUs (Intel Xeon).", "r²SCAN single point (9 atoms, 560 k-points): 18 s on 16 vCPUs (AMD EPYC).", "Together these used 38 vCPU-minutes."]}}